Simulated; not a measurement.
{"fragment": "C2", "formula": "C2", "face": "C49-TiSi₂(021)", "about": "Part of a network of reactions for the thermal atomic layer deposition of TiSi2 on itself. The slab was cut from the crystal at rev-vdW-DF2's lattice (a = 3.537, b = 13.585, c = 3.572 Å), and is 8.6 Å thick, with its lowest 56% of atoms held and Si outermost. In rev-vdW-DF2 it had the lowest surface energy, by only 0.1%, of 34 endings of 9 low-index faces that aren't polar, each in its smallest cell, at chemical potentials midway between those of the film's equilibria with its two neighbouring solids. In rev-vdW-DF2's tests of this slab with Cl, CO and an adatom, a finer k-mesh than the energies' moved an energy of adsorption by up to 0.010 eV (0.7%), a wider cell (where the site was the same) by 0.01 eV (0.8%), and more held layers by 0.04 eV (3.3%), where the percentages are of those energies' mean size. By rev-vdW-DF2's static energies this ending would take up more Si even at the film's Si-poor limit, so a lone fragment here binds to a face that would probably be partly covered. The solid TiSi2 of a cycle's reactions is the usual form, against which this one's static energy is -0.015 eV an atom in rev-vdW-DF2. The film is taken to be this form of the crystal, though it may grow in another, or be amorphous.", "method": "Plane-wave PAW DFT. rev-vdW-DF2 made the structures and vibrations, from starts that learned potentials proposed, and r²SCAN+rVV10, optB88-vdW and RPBE are single points on those structures. optB88-vdW is close kin to rev-vdW-DF2, so their agreement shows little, and RPBE has no dispersion, so it binds large fragments too weakly. A star marks what is adsorbed. Each fragment is alone in its cell on a clean face, where a film that grows is crowded and rough. Energies are electronic, with no zero-point energy unless they say so. The slab is Ti30Si60, with its lowest 50 atoms held, in a cell of 1.36 nm² by 22.5 Å, with a dipole correction. Its k-mesh is 2×2 shifted for structures and 3×3 for energies, which are extrapolated from a Gaussian smearing of 0.2 eV. Each energy had a search for lower electronic states. rev-vdW-DF2's also tested for a magnet, and the other methods have spin only where it found one. Free molecules and solids were relaxed in rev-vdW-DF2 too, in cells and meshes of their own, and each method has one cutoff for them and the slab. Atoms count as bonded within 1.22 times the sum of their covalent radii plus 0.1 Å, and hollows of different stacking aren't told apart. Wavenumbers are with the slab held still, so by the reduced mass the stretch of a bond to one of its atoms is too low, by up to about half where that atom is much the lighter.", "search": "The learned potential PET-MAD relaxed 40 starts, which were made by docking it at random sites. It then tried 16 changes to the lowest. Another learned potential relaxed 48 more starts. DFT relaxed 5 of the proposed structures.", "known_errors": ["Against 9 binding energies of H, O and small molecules on Ru, Rh and Ir, derived from measurements, the mean absolute error was 0.33 eV (29% of the mean size) in rev-vdW-DF2, 0.49 (43%) in r²SCAN+rVV10, 0.33 (29%) in optB88-vdW and 0.29 (25%) in RPBE. In rev-vdW-DF2, all of them were too strong. RPBE's error is mostly that of NH₃ and two alkanes, which it binds too weakly or not at all. In rev-vdW-DF2, 7 differences between them of over 0.2 eV (0.61 on average) were 25% off, and 100% had the right sign. So rev-vdW-DF2 missed our pass mark (0.2 eV and 25%, with differences under 50% off and 85% right in sign). Trends between faces are barely tested. No measured case had a halogen, a precursor or a large ligand, or was on Mo or a compound.", "No measured case had B, Si, P, a bare cluster or a C–C scission, and the error in an energy of formation grows with each atom.", "A random 75 early fragments were searched again, about three times as hard and from another seed. In rev-vdW-DF2 that found a state over 0.1 eV lower (3% of a mean formation energy) in 6 of them, by at most 0.8 eV. The larger ones among them had had about 50 to 65 starts on PET-MAD, where later ones have 112."], "formation_energy_eV": {"reaction": "2 CH4(g) → C2* + 4 H2(g)", "rev-vdW-DF2": 3.37, "r²SCAN+rVV10": 3.73, "optB88-vdW": 3.39, "RPBE": 3.94, "range": "0.57 eV, 16% of their mean size (0.36 eV without RPBE)", "signs": "agree"}, "formation_energy_per_atom_eV": {"rev-vdW-DF2": 1.69, "r²SCAN+rVV10": 1.86, "optB88-vdW": 1.7, "RPBE": 1.97}, "in_rev-vdW-DF2": {"bonded": "C to 2 Si and 1 Ti (×2)", "bonds_to_the_slab_Å": {"C1–Si(s)": [1.91, 1.95], "C1–Ti(s)": [2.2], "C2–Si(s)": [1.91, 1.95], "C2–Ti(s)": [2.2]}, "own_bonds_Å": {"C1–C2": 1.43}, "bader_charge_e": -2.83, "bader_charges_e": {"C1": -1.41, "C2": -1.41}, "work_function_eV": {"clean": 4.95, "with_it": 5.01}, "d_band_centre_of_the_bonded_atoms_when_clean_eV": 1.01, "largest_move_of_a_slab_atom_Å": 0.3, "wavenumbers_cm-1": "402 424 509 548 635 1074", "poses_and_their_eV_above_it_on_the_structures_mesh": [["C to 2 Si and 1 Ti (×2)", 0.0], ["C to 2 Si and 1 Ti (×2)", 0.2], ["C to 1 Si and 2 Ti; C to 1 Si and 1 Ti", 0.21], ["C to 1 Si and 2 Ti (×2)", 0.41], ["C to 1 Si and 2 Ti (×2)", 0.45]], "structure_Å": "C1 0.00 0.00 0.53; C2 1.08 -0.94 0.53; Ti(s) 0.34 -0.70 -1.53; Si(s) 0.15 1.75 -0.21; Si(s) -1.77 -0.71 0.14; Si(s) 2.79 -0.54 -0.21; Si(s) 0.62 -2.79 0.14"}, "run_times": ["a search for a fragment's poses with the learned potential PET-MAD (92 atoms): 150 s on 16 vCPUs (AMD EPYC).", "relaxations with a learned potential, and not DFT (92 atoms): 7 s on one shared H100.", "rev-vdW-DF2 relaxation of a slab, 6 runs (90 to 92 atoms): 52 to 333 s each on 16 vCPUs (AMD EPYC, Intel Xeon).", "rev-vdW-DF2 single point on a slab, with a search for lower electronic states, 3 runs (90 to 92 atoms): 19 to 466 s each on 16 vCPUs (AMD EPYC, Intel Xeon).", "r²SCAN+rVV10 single point on a slab, with a search for lower electronic states, 2 runs (90 to 92 atoms): 174 to 239 s each on 16 vCPUs (Intel Xeon).", "optB88-vdW single point on a slab, with a search for lower electronic states, 2 runs (90 to 92 atoms): 37 to 46 s each on 16 vCPUs (AMD EPYC).", "RPBE single point on a slab, with a search for lower electronic states, 2 runs (90 to 92 atoms): 51 to 59 s each on 16 vCPUs (Intel Xeon).", "rev-vdW-DF2 force constants of an adsorbate by finite differences in the DFT code (92 atoms): 191 s on 16 vCPUs (AMD EPYC)."]}